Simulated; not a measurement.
{"formula": "SrPdAl", "space_group": "Pnma", "property": "Bader charges", "method": {"name": "r²SCAN, with Bader's analysis of the density", "program": "our DFT code", "known_error": "In our tests on over 100 crystals, our DFT code's and VASP's mean charges of an element differed by 0.01 e in the median, and by about 0.3 e at most, in perchlorates, where our DFT code's match a calculation with all the electrons."}, "notes": ["A Bader charge is not an oxidation state: in a salt it's usually smaller, and in an alloy it also counts how the atoms share the space.", "Our own script averages the atoms' charges, and gives any maximum of the density on a bond between two like atoms of a non-metal or metalloid to those atoms.", "Electrons between the atoms, as in an electride, count as an atom's unless the density has a maximum there."], "caution": "The crystal's structure or ground state is in some doubt; see the notes after the results.", "values": {"mean_charges_e": {"Sr": 1.3, "Pd": -2.09, "Al": 0.79}, "mean_basin_volumes_Å3": {"Sr": 19.4, "Pd": 33.1, "Al": 16.7}}, "structure": {"cell": {"a": 7.474, "b": 4.305, "c": 8.608}, "sites": [["Sr", "4c", 0.0322, 0.25, 0.179], ["Pd", "4c", 0.2922, 0.25, 0.8932], ["Al", "4c", 0.1308, 0.25, 0.5516]], "relaxed_in": "r²SCAN", "starting_structure": "a calculated one from the Alexandria database"}, "ground_state": {"method": "r²SCAN", "program": "our DFT code", "energy_above_hull_meV_per_atom": 43, "magnetic_order": "none"}, "notes_on_the_results": {"notes": ["The remaining notes are on the crystal's structure and ground state.", "Another structure of this formula, one built by analogy with a form of CaPdAl, in space group Pbcm, lies 30 meV per atom below the crystal."]}, "run_times": {"this_property": ["Our DFT code, r²SCAN single point with Bader charges (12 atoms, 320 k-points): 13 s on 16 vCPUs (AMD EPYC)."]}}